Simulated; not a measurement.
{"formula": "SrCoOSe", "space_group": "P6_3mc", "property": "infrared spectrum", "method": {"name": "r²SCAN, from the harmonic vibrations at Γ and the Born charges, with those charges from Berry phases, and with the electronic permittivity in HSE06", "program": "dft", "known_error": "In our tests of r²SCAN on 200 measured infrared and Raman lines of 41 crystals, half of the frequencies were within 1.6% and nine in ten within 7%, soft ones worst, but no intensity was compared with a measurement; none of those tests was on a magnet."}, "notes": ["In our tests HSE06's electronic permittivity was 5% below the measured one in MnO, and 7 to 25% below PBEsol+U's in four oxides.", "By symmetry, the optical modes are 4E2, seen in Raman spectra alone; 3A1 + 3E1, seen in both Raman and infrared spectra; and 4B1, seen in neither.", "Only a few kinds of bond are examined in naming a mode's motion, so it may also stretch others.", "The magnetic order has less symmetry than the atoms, and the modes are averaged over its domains, so any splitting that it causes is left out.", "The lines are at their harmonic, transverse frequencies. Stability away from Γ wasn't calculated. Intensities are areas, averaged over directions and for a mole of the formula as it's written. A relative one has the largest as 100, and is null where symmetry forbids the line. Brackets give the direction of the field that is absorbed. Only the main shares of the kinetic energy are given.", "The remaining notes are on the crystal's structure and ground state.", "r²SCAN can choose the wrong magnetic order, or give one to a crystal that really has none.", "r²SCAN puts the magnetic metals Cr, Fe and Co too low in energy beside many of their compounds, so this crystal's energy above the hull may be too high."], "caution": "Some of these results are doubtful; see the notes after them.", "structure": {"cell": {"a": 4.02, "c": 11.441}, "sites": [["Sr", "2b", "1/3", "2/3", 0], ["Co", "2a", 0, 0, 0.2243], ["O", "2a", 0, 0, 0.0633], ["Se", "2b", "1/3", "2/3", 0.2966]], "relaxed_in": "r²SCAN", "starting_structure": "a calculated one from the Alexandria database"}, "values": {"infrared_active_lines": 6, "strongest_line_cm-1": 572, "its_intensity_km_per_mol": 598, "total_intensity_km_per_mol": 1422, "highest_polar_longitudinal_frequency_cm-1": 648, "lines": [{"frequency_cm-1": 62, "symmetry": "E2", "relative_intensity": null, "raman_active": true, "kinetic_energy": "Se 39%, Co 33%, Sr 24%"}, {"frequency_cm-1": 75, "symmetry": "E2", "relative_intensity": null, "raman_active": true, "kinetic_energy": "Sr 64%, Se 21%"}, {"frequency_cm-1": 97, "symmetry": "E1 (⊥ c)", "relative_intensity": 7, "raman_active": true, "kinetic_energy": "Sr 53%, Se 27%, Co 15%"}, {"frequency_cm-1": 102, "symmetry": "B1", "relative_intensity": null, "raman_active": false, "kinetic_energy": "Co 38%, Sr 28%, Se 24%"}, {"frequency_cm-1": 126, "symmetry": "B1", "relative_intensity": null, "raman_active": false, "kinetic_energy": "Se 52%, Sr 48%"}, {"frequency_cm-1": 140, "symmetry": "A1 (∥ c)", "relative_intensity": 20, "raman_active": true, "kinetic_energy": "Sr 58%, Se 39%"}, {"frequency_cm-1": 200, "symmetry": "A1 (∥ c)", "relative_intensity": 2, "raman_active": true, "kinetic_energy": "Co 56%, Se 28%", "motion": "shifts CoO groups"}, {"frequency_cm-1": 215, "symmetry": "B1", "relative_intensity": null, "raman_active": false, "kinetic_energy": "Co 47%, Se 24%, Sr 23%"}, {"frequency_cm-1": 219, "symmetry": "E2", "relative_intensity": null, "raman_active": true, "kinetic_energy": "Co 59%, Se 40%", "motion": "stretches Co–Se"}, {"frequency_cm-1": 220, "symmetry": "E1 (⊥ c)", "relative_intensity": 16, "raman_active": true, "kinetic_energy": "Co 59%, Se 40%", "motion": "stretches Co–Se"}, {"frequency_cm-1": 328, "symmetry": "E1 (⊥ c)", "relative_intensity": 93, "raman_active": true, "kinetic_energy": "O 89%", "motion": "turns CoO groups"}, {"frequency_cm-1": 330, "symmetry": "E2", "relative_intensity": null, "raman_active": true, "kinetic_energy": "O 88%", "motion": "turns CoO groups"}, {"frequency_cm-1": 572, "symmetry": "A1 (∥ c)", "relative_intensity": 100, "raman_active": true, "kinetic_energy": "O 82%, Co 17%", "motion": "stretches Co–O"}, {"frequency_cm-1": 640, "symmetry": "B1", "relative_intensity": null, "raman_active": false, "kinetic_energy": "O 85%", "motion": "stretches Co–O"}]}, "ground_state": {"method": "r²SCAN", "program": "dft", "energy_above_hull_meV_per_atom": 23, "magnetic_order": "antiferromagnetic"}, "notes_on_the_results": {"notes": ["The second strongest line, at 328 cm⁻¹, is 93% as strong as the strongest, so a small error could make them change places.", "The Born charges, as means over directions and each element's atoms, are 2.62 for Sr, 1.32 for Co, −2.26 for O and −1.69 for Se. A line's dipole needn't follow from the mean Born charges, since their principal values run from −3.10 to −1.84 for O and from −1.92 to −1.22 for Se.", "The remaining notes are on the crystal's structure and ground state.", "A non-collinear magnetic order, of which none was calculated, is likely to be lower.", "In its magnetic order, a distortion shifts atoms by up to 0.01 Å, which is averaged out in the structure that is given.", "Without a U, the gap in r²SCAN of a compound with moments on an open d shell can be several times too narrow."]}, "run_times": {"this_property": ["r²SCAN finite-difference Γ-point phonons with their ground state (32 atoms, 36 k-points, spin-polarised): 17 min on 16 vCPUs (AMD EPYC).", "r²SCAN single point with Berry-phase polarisation, 25 runs (32 atoms, 120 k-points, spin-polarised): 62 s to 4.3 min each on 16 vCPUs, summing to 82 min.", "HSE06 single point (32 atoms, 18 k-points, spin-polarised): 9.2 min on 16 vCPUs (Intel Xeon).", "HSE06 DFPT permittivity and Born charges with their ground state (32 atoms, 18 k-points, further k-points of its own for the field's response, spin-polarised): 23 min on 32 vCPUs (AMD EPYC).", "Together these used 41 vCPU-hours."]}}